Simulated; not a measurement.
{"formula": "Mg2Al2Te2Se3", "space_group": "P-3m1", "property": "lattice thermal conductivity", "of": {"temperature_K": 300}, "method": {"name": "the phonons' Boltzmann equation with three-phonon, four-phonon and isotope scattering, and wave-like tunnelling between branches, on forces from r²SCAN+rVV10", "program": "The DFT code, phono3py 4.13 and FourPhonon 1.3, with our own scripts for the force constants", "known_error": "In our test of r²SCAN+rVV10 near 300 K on 14 crystals of layers or chains, and none of molecules, it was typically a factor of 1.4 from the measured value, and mostly too high."}, "notes": ["The crystal is taken as perfectly ordered, and any mixing of its elements on one kind of site, as in a solid solution, would usually lower the conductivity, and greatly if their masses differ widely.", "The conductivity is a mean over directions, for the perfect lattice as it is at 0 K, whether or not that survives to this temperature.", "The force constants were fitted to the forces in 100 randomly displaced supercells, with Born charges found by perturbation theory with r²SCAN.", "Across weak bonds the value is the least sure: in three layered crystals, other random supercells moved it by 11 to 24%, and the ratio of the best direction to the worst by up to 37%.", "The strongest bonds set the cubic forces' share, which says little of a loosely held atom.", "The carriers' medians are weighted by the heat that each mode carries, and that of the free path needn't be the product of the other two. These medians follow whichever modes still carry the heat, so more scattering can raise them.", "The carriers' speed along a direction is only its part that way, and the figures that name no direction are of the mean.", "Branches are counted from the lowest at each wavevector.", "The phonons' mesh has 867 wavevectors, and a listed mode's share of the heat is that of all its equivalent wavevectors together. The modes nearest Γ also stand for the longer waves that the mesh misses, so their shares, and those of the lowest frequencies, depend on the mesh.", "Tunnelling between branches is in the conductivity, and is left out of the shares of the heat and of the medians.", "An element's sites are numbered in the order in which the structure lists them.", "Wavevectors q are in the reciprocal axes of the conventional cell.", "The values leave out spin–orbit coupling.", "The remaining notes are on the crystal's structure and ground state.", "The gap in r²SCAN+rVV10 is typically 20 to 30% too narrow, by our tests.", "With spin–orbit coupling a gap in r²SCAN+rVV10 is usually too narrow, so it needn't be nearer the real one than the gap without."], "structure": {"cell": {"a": 4.038, "c": 16.566}, "sites": [["Mg", "2d", "1/3", "2/3", 0.0943], ["Al", "2d", "1/3", "2/3", 0.6854], ["Te", "2d", "1/3", "2/3", 0.3907], ["Se", "1a", 0, 0, 0], ["Se", "2d", "1/3", "2/3", 0.8241]], "relaxed_in": "r²SCAN+rVV10", "starting_structure": "a calculated one, made by putting other elements into a structure from the Materials Project or the Crystallography Open Database and relaxing it with the learned potential PET-OMat"}, "values": {"conductivity_W_per_m_K": 3.4, "conductivity_by_axis_W_per_m_K": {"a": 4.7, "b": 4.7, "c": 0.71}, "isotopically_pure_conductivity_W_per_m_K": 3.4, "conductivity_in_100_nm_grains_W_per_m_K": 2.4, "conductivity_by_axis_within_one_100_nm_grain_W_per_m_K": {"a": 3.4, "b": 3.4, "c": 0.43}, "frequency_below_which_heat_is_carried_in_100_nm_grains_cm-1": {"50%": 65, "90%": 107}, "percent_of_heat_by_the_lowest_three_branches_in_100_nm_grains": 36, "lattice_thermal_diffusivity_mm2_per_s": 2.3, "isochoric_heat_capacity_MJ_per_m3_K": 1.48, "heat_carriers": {"median_free_path_nm": 25, "median_speed_km_per_s": 2.0, "median_lifetime_ps": 12, "percent_of_heat_capacity_that_carries_half_the_heat": 2.2}, "heat_carriers_along_the_best_direction": {"median_speed_km_per_s": 1.7, "median_lifetime_ps": 11, "percent_of_heat_capacity_that_carries_half_the_heat": 1.6}, "heat_carriers_along_the_worst_direction": {"median_speed_km_per_s": 1.1, "median_lifetime_ps": 51, "percent_of_heat_capacity_that_carries_half_the_heat": 0.08}, "frequency_below_which_heat_is_carried_cm-1": {"50%": 56, "90%": 99}, "percent_of_heat_by_frequency_cm-1": {"0 to 20": 14, "20 to 40": 21, "40 to 60": 22, "60 to 80": 20, "80 to 100": 14, "100 to 120": 4, "120 to 140": 1, "140 to 160": 0, "160 to 180": 0, "180 to 200": 0, "over 200": 5}, "percent_of_heat_by_branch": {"1": 12, "2": 17, "3": 15, "4": 11, "5": 7, "6": 8, "7 to 27": 28}, "modes_that_carry_the_most_heat": [{"branch": 3, "at": "q = (1/17, 0, 0)", "equivalent_wavevectors": 6, "frequency_cm-1": 25, "speed_km_per_s": 4.3, "lifetime_ps": 38, "percent_of_heat": 4.3}, {"branch": 2, "at": "q = (1/17, 0, 0)", "equivalent_wavevectors": 6, "frequency_cm-1": 14, "speed_km_per_s": 2.5, "lifetime_ps": 94, "percent_of_heat": 3.6}, {"branch": 1, "at": "q = (1/17, 0, 0)", "equivalent_wavevectors": 6, "frequency_cm-1": 10, "speed_km_per_s": 2.0, "lifetime_ps": 110, "percent_of_heat": 2.9}, {"branch": 3, "at": "q = (0, 1/17, 1/3)", "equivalent_wavevectors": 6, "frequency_cm-1": 27, "speed_km_per_s": 3.3, "lifetime_ps": 28, "percent_of_heat": 2.1}, {"branch": 2, "at": "q = (1/17, 1/17, 1/3)", "equivalent_wavevectors": 12, "frequency_cm-1": 28, "speed_km_per_s": 2.5, "lifetime_ps": 29, "percent_of_heat": 1.9}, {"branch": 1, "at": "q = (0, 1/17, 1/3)", "equivalent_wavevectors": 6, "frequency_cm-1": 18, "speed_km_per_s": 2.2, "lifetime_ps": 57, "percent_of_heat": 1.9}, {"branch": 4, "at": "q = (1/17, 1/17, 1/3)", "equivalent_wavevectors": 12, "frequency_cm-1": 41, "speed_km_per_s": 2.3, "lifetime_ps": 37, "percent_of_heat": 1.8}, {"branch": 3, "at": "q = (1/17, 0, 1/3)", "equivalent_wavevectors": 6, "frequency_cm-1": 27, "speed_km_per_s": 3.3, "lifetime_ps": 33, "percent_of_heat": 1.6}], "heat_capacity_weighted_anharmonic_linewidth_percent_of_frequency": 3.4, "cubic_forces_at_classical_thermal_displacements_percent_of_harmonic": 20, "four_phonon_percent_of_heat_carrying_phonons_scattering": 10, "tunnelling_percent_of_conductivity": 4}, "ground_state": {"method": "r²SCAN+rVV10", "program": "dft", "energy_above_hull_meV_per_atom": 3, "magnetic_order": "none"}, "notes_on_the_results": {"notes": ["The conductivity would be 12% higher without four-phonon scattering, and 3% lower in the relaxation-time approximation.", "Our own correction for the longest sound waves, which phono3py's mesh samples poorly, gives 8% of the conductivity.", "The grains' walls are taken to scatter every phonon. The conductivity in grains includes 0.13 W/(m K) of tunnelling, which was calculated again with the walls' scattering added to the modes' widths. The values by axis within one grain include tunnelling.", "Tunnelling isn't calculated again for the mean values without four-phonon scattering and with one isotope of each element, but is held at 0.13 W/(m K).", "By the fitted force constants, the lowest optical mode at Γ is 31 cm⁻¹, moving the atoms mostly perpendicular to c, with 77% of its kinetic energy on Te and 16% on Al; and the lowest mode of the waves that double the cell, at A, is 12 cm⁻¹, moving the atoms mostly perpendicular to c, with 45% of its kinetic energy on Se (31% on Se2 and 14% on Se1), 37% on Te and 10% on Mg. Under 40 cm⁻¹ the fit can be off by tens of cm⁻¹, and can hide a weak instability. A mode can be low because its atoms are heavy, so these shares needn't show which atom is held most loosely.", "A separate calculation of its harmonic spectrum, by frozen waves, found no imaginary mode at its own wavevectors."]}, "run_times": {"this_property": ["Drawing of randomly displaced supercells: 1 s on 4 vCPUs (AMD EPYC).", "r²SCAN+rVV10 single point, 84 runs: from 7 s (45 atoms, 4 k-points) to 27 s (45 atoms, 24 k-points) on 16 vCPUs (AMD EPYC), summing to 15 min.", "r²SCAN+rVV10 single point, 20 runs: from 17 s to 24 s (both of those: 27 atoms, 9 k-points) on 4 vCPUs (AMD EPYC), summing to 6.7 min.", "r²SCAN DFPT permittivity and Born charges with their ground state (9 atoms, 98 k-points, further k-points of its own for the field's response): 69 s on 4 vCPUs (Intel Xeon 6975P-C).", "phono3py and FourPhonon, phonon Boltzmann transport with three-phonon scattering and randomly sampled four-phonon processes, after a fit of force constants to given forces (9 atoms, 867 three-phonon q-points): 2.5 min on 16 vCPUs (AMD EPYC).", "Together these used 5.2 vCPU-hours."]}}